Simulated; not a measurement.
{"formula": "V8Al4C3N", "space_group": "P-3m1", "property": "optical response and colour of a metal", "method": {"name": "r²SCAN", "program": "dft", "known_error": "In our tests on 21 metals, its reflectance near 633 nm missed the measured one by 4 percentage points in the median, but by 19 to 28 in copper, TiN and AuAl₂, and in an earlier test by 38 in VN."}, "notes": ["The spectrum is that of independent particles, without local fields or spin–orbit coupling. The free electrons' damping isn't calculated, but taken as 0.1 eV. The transitions between bands are smeared by 0.1 eV, and their lifetimes, which would smooth peaks and dips, are left out.", "A reflectance is a flat surface's at normal incidence, and the colour is that of its mirror reflection in daylight. They and ε are means over polarisations. The film is free-standing and has that mean ε, and the sunlight is AM1.5G. The sphere is far smaller than the wavelength, and a value for a range is a mean over photon energy. The dip is the lowest clear local minimum from 390 to 750 nm, and its place is only rough.", "The lowest plasmon is taken as the first energy at which ε₁ rises through zero with an ε₂ under 2, or under 5 if that zero is sharp. The strongest peak of energy loss can lie far higher. Over 8 eV ε₁ often grazes zero, so the plasmon can be many eV wide, and another zero could have counted. Its energy hasn't been tested against measurement."], "structure": {"cell": {"a": 2.876, "c": 26.221}, "sites": [["V", "2d", "1/3", "2/3", 0.043], ["V", "2d", "1/3", "2/3", 0.2076], ["V", "2d", "1/3", "2/3", 0.5422], ["V", "2d", "1/3", "2/3", 0.7064], ["Al", "2d", "1/3", "2/3", 0.3759], ["Al", "2d", "1/3", "2/3", 0.8747], ["C", "1a", 0, 0, 0], ["C", "2c", 0, 0, 0.2506], ["N", "1b", 0, 0, 0.5]], "relaxed_in": "r²SCAN", "starting_structure": "a calculated one, made by putting other elements into a structure from the Materials Project or the Crystallography Open Database and relaxing it with the learned potential PET-OMat"}, "values": {"unscreened_plasma_energy_of_free_electrons_eV": 3.88, "least_unscreened_plasma_energy_over_polarisations_eV": 1.65, "polarisation_of_plasmon_and_onset": "across c", "lowest_plasmon_eV": 13.54, "interband_onset_eV": null, "reflectance_percent": {"450 nm": 48, "550 nm": 46, "633 nm": 41, "650 nm": 40}, "permittivity_at_633_nm": {"ε1": 8.8, "ε2": 13}, "dip_in_reflectance": {"wavelength_nm": 650, "reflectance_percent": 40}, "interband_ε2": {"0.5 eV": 41, "0.75 eV": 27, "1 eV": 25, "1.25 eV": 20, "1.5 eV": 18, "2 eV": 14, "3 eV": 16, "5 eV": 13}, "colour_CIELAB": {"L*": 73, "a*": -4, "b*": -4, "C*": 5}, "sunlight_absorbed_by_an_opaque_piece_percent": 48, "daylight_through_a_10_nm_film_percent": 25, "width_of_hyperbolic_range_eV": 0.0, "absorption_of_a_small_sphere_in_water_um2_per_um3": {"400 to 700 nm": 11, "700 to 1350 nm": 6.7}, "mean_interband_ε2_from_800_to_2500_nm": 25}, "ground_state": {"method": "r²SCAN", "program": "dft", "energy_above_hull_meV_per_atom": 10, "magnetic_order": "none"}, "notes_on_the_results": {"notes": ["The free electrons' plasma energy is 3.88 eV (4.6 across c and 1.7 along c). The plasmon is given for light polarised across c, where the crystal conducts best. That polarisation's ε₁ first rises through zero at 1.64 eV, but with an ε₂ of 13 that is too damped to count as a plasmon. The lowest zero that is sharp, or has little loss, is the plasmon at 13.54 eV.", "Up to 8 eV, the mean ε₂ of the transitions between bands has local peaks of 20 at 2.5 eV, 18 at 4.0 eV and 15 at 5.2 eV. For light polarised across c, the ε₂ of the transitions between bands is already over 1 at 0.3 eV, the lowest energy that is looked at, so no onset is given. A clear window, in which it stays under 1 just above the plasmon, is looked for only where the plasmon lies under 5 eV.", "At 633 nm, by axis, ε is 6.8 + 11i across c and 13 + 19i along c. Depending on the polarisation, it reflects 37% across c and 48% along c, a contrast of 11 points.", "Between 0.5 and 5 eV, a small sphere of it in water absorbs with its most prominent peak at 1.76 eV, where its cross-section for each volume is 11 μm² per μm³ and ε is 2.5 + 11i for the polarisation that absorbs most. By 5 eV that cross-section has risen further, to 33. The sphere's plasmon needs ε₁ near −3.5 and a small ε₂.", "From 0.49 eV to 1.64 eV, ε₁ is negative for one polarisation and positive for another, and that is the widest of several such stretches. But to count as hyperbolic it has to be larger in size than ε₂ in both, and no such range is 0.05 eV wide. Within that stretch it comes nearest at 0.80 eV, where ε is −22 + 30i across c and 17 + 27i along c."]}, "run_times": {"this_property": ["r²SCAN single point with independent-particle optics (16 atoms, 441 k-points, 170 bands, k·p interpolation between the k-points): 1.9 min on 4 vCPUs (AMD EPYC)."]}}